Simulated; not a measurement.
{"series": "Splitting the dimer of MHCl2, in the gas", "what_changes": "the central atom, M", "about": "These values are gathered from the members' own records, and the series may have further members that aren't given here. A pair of members is compared in the methods that have both. The methods disagree on it if two put it in opposite orders, each by more than any stated margin, and it's otherwise too close to tell if one is within that margin. Signs are counted likewise. A percentage is null where the mean size is within the margin. Agreement between methods doesn't show that they're right.", "quantities": [{"quantity": "the reaction's enthalpy at 298 K, in kJ/mol", "methods_and_checks": ["Single points, in Gaussian bases, on PBE0-D3(BJ) structures, with shared vibrational and spin–orbit terms. CCSD(T) is in a triple-zeta basis, with MP2's correction to quadruple zeta. A member may never have been made. The check that follows covers only the members that are marked as within it. On 20 measured enthalpies of splitting dimers (halides of Li, Na, K, Al, Ga, In, Sn and Fe, and Al2Me6), ωB97M-V is off by a mean of 5 kJ/mol (3.1%), and passes the marks that were set beforehand."], "members": [{"member": "BHCl2", "note": "The dimer is bridged by 2 H.", "ωB97M-V": 6.5, "PBE0-D3(BJ)": 29.5, "r²SCAN-D4": 22.6, "ωB97M(2)": 7.5, "CCSD(T)": 4.7}, {"member": "AlHCl2", "note": "The dimer is bridged by 2 Cl.", "ωB97M-V": 123.7, "PBE0-D3(BJ)": 129.1, "r²SCAN-D4": 126.3, "ωB97M(2)": 121.4, "CCSD(T)": 122.1}, {"member": "GaHCl2", "note": "The dimer is bridged by 2 Cl.", "ωB97M-V": 97.1, "PBE0-D3(BJ)": 99.0, "r²SCAN-D4": 101.6, "ωB97M(2)": 98.4, "CCSD(T)": 97.5}, {"member": "InHCl2", "note": "The dimer is bridged by 2 Cl.", "ωB97M-V": 127.6, "PBE0-D3(BJ)": 124.3, "r²SCAN-D4": 129.8, "ωB97M(2)": 130.0, "CCSD(T)": 127.9}], "agreement": {"margin": 4.0, "all methods": {"on_each_member's_sign": {"agree": 4, "disagree": 0}, "on_each_pair's_order": {"agree": 5, "disagree": 1}}, "PBE0-D3(BJ) against ωB97M-V": {"on_each_member's_sign": {"agree": 4, "disagree": 0}, "on_each_pair's_order": {"agree": 5, "disagree": 0, "too_close_to_tell": 1}, "mean_difference": 6.75, "mean_absolute_difference_as_percent_of_the_mean_size": 9.5, "mean_absolute_difference_in_changes_between_members_as_percent_of_their_mean_size": 21.1}, "r²SCAN-D4 against ωB97M-V": {"on_each_member's_sign": {"agree": 4, "disagree": 0}, "on_each_pair's_order": {"agree": 5, "disagree": 0, "too_close_to_tell": 1}, "mean_difference": 6.35, "mean_absolute_difference_as_percent_of_the_mean_size": 7.2, "mean_absolute_difference_in_changes_between_members_as_percent_of_their_mean_size": 11.2}, "ωB97M(2) against ωB97M-V": {"on_each_member's_sign": {"agree": 4, "disagree": 0}, "on_each_pair's_order": {"agree": 5, "disagree": 0, "too_close_to_tell": 1}, "mean_difference": 0.6, "mean_absolute_difference_as_percent_of_the_mean_size": 2.0, "mean_absolute_difference_in_changes_between_members_as_percent_of_their_mean_size": 3.7}, "CCSD(T) against ωB97M-V": {"on_each_member's_sign": {"agree": 4, "disagree": 0}, "on_each_pair's_order": {"agree": 5, "disagree": 0, "too_close_to_tell": 1}, "mean_difference": -0.675, "mean_absolute_difference_as_percent_of_the_mean_size": 1.2, "mean_absolute_difference_in_changes_between_members_as_percent_of_their_mean_size": 2.2}}}]}